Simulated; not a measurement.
{"fragment": "H2", "formula": "H2", "covered_by": "CH*, 4 in the cell, or 3.2 a nm²", "face": "tetragonal MoSi₂(112)", "about": "Part of a network of reactions for the thermal atomic layer deposition of MoSi2 on itself. The slab was cut from the crystal at rev-vdW-DF2's lattice (a = 3.215, c = 7.867 Å), and is 8.3 Å thick, with its lowest 57% of atoms held and Si outermost. In rev-vdW-DF2 it had the lowest surface energy of 19 endings of 9 low-index faces that aren't polar, each in its smallest cell, at chemical potentials midway between those of the film's equilibria with its two neighbouring solids. In rev-vdW-DF2's tests of this slab with Cl, CO and an adatom, a finer k-mesh than the energies' moved an energy of adsorption by up to 0.02 eV (1.8%), a wider cell (where the site was the same) by 0.03 eV (2.3%), and more held layers by 0.09 eV (7.4%), where the percentages are of those energies' mean size. Its outer atoms shift off their symmetric places, in patterns that lie within 0.02 eV a cell of one another. The film is taken to be this form of the crystal, though it may grow in another, or be amorphous.", "method": "Plane-wave PAW DFT in our DFT code. rev-vdW-DF2 made the structures and vibrations, from starts that learned potentials proposed, and r²SCAN+rVV10, optB88-vdW and RPBE are single points on those structures. optB88-vdW is close kin to rev-vdW-DF2, so their agreement shows little. RPBE has no dispersion, so it binds large fragments too weakly, to the slab and to each other. A star marks what is adsorbed. Energies are electronic, with no zero-point energy unless they say so. PET-MAD ran with D3 dispersion. The slab is Mo24Si60, with its lowest 48 atoms held, in a cell of 1.24 nm² by 25 Å, with a dipole correction. Its k-mesh is 2×2 shifted for structures and 3×3 for energies, which are extrapolated from a Gaussian smearing of 0.2 eV. Each energy had a search for lower electronic states. rev-vdW-DF2's also tested for a magnet, and the other methods have spin only where it found one. In a bond or a structure the slab's atoms are marked (s) and the layer's (l), and z is from the slab's highest atom under the layer alone. Atoms count as bonded within 1.22 times the sum of their covalent radii plus 0.1 Å, and hollows of different stacking aren't told apart. Wavenumbers are with the slab held still, so by the reduced mass the stretch of a bond to one of its atoms is too low, by up to about half where that atom is much the lighter. The layer is held still too, so the stretch of a heavy atom's bond to one of its light atoms can be several times too low. The layer's copies are spectators, and whatever the equation names is added to them. Every structure has that same count, which stay whole on the slab but are arranged anew, and its energy is taken against the layer alone, as its own search arranged it, which needn't be the lowest way. What is added can squeeze the spectators into the rest of a small cell, which can cost more than on a wide face at this coverage. Only a metal atom that is added, bare or in a complex, may bond to spectators, and not if one of its ligands is their like. Any other bond to one counts as another species, and so as another step. Whether such a layer would form, or last at a process's temperature, isn't tested here.", "the_layer_alone_in_rev-vdW-DF2": {"copies_by_their_bonds": {"C to 1 Mo and 2 Si": 4}}, "known_errors": ["Against 9 binding energies of H, O and small molecules on Ru, Rh and Ir, derived from measurements, the mean absolute error was 0.33 eV (29% of the mean size) in rev-vdW-DF2, 0.49 (43%) in r²SCAN+rVV10, 0.33 (29%) in optB88-vdW and 0.29 (25%) in RPBE. In rev-vdW-DF2, all of them were too strong. RPBE's error is mostly that of NH₃ and two alkanes, which it binds too weakly or not at all. In rev-vdW-DF2, 7 differences between them of over 0.2 eV (0.61 on average) were 25% off, and 100% had the right sign. So rev-vdW-DF2 missed our pass mark (0.2 eV and 25%, with differences under 50% off and 85% right in sign). Trends between faces are barely tested. No measured case had a halogen, a precursor or a large ligand, or was on Mo or a compound.", "That check is of clean faces. Among spectators only two values were checked, water's binding among O on Ru and CO's barrier to burning among O on Rh (with 0.44 of a layer, against the measured 0.5), and the mean absolute error was 0.18 eV (20% of the mean size) in rev-vdW-DF2, 0.33 (37%) in r²SCAN+rVV10, 0.18 (21%) in optB88-vdW and 0.27 (30%) in RPBE. These are too few for a pass.", "A lower arrangement may exist. A fragment that is no step's reactant has seldom had such a start.", "Of 161 random states and tops on covered faces, a search twice as long from another seed found one lower by over 0.1 eV for 29 (18%), by 1.12 eV at most, and only a higher one for 25. It found one for 1 of the 2 that had none.", "In 14 random cases with no spin in the narrower cells, VASP's r²SCAN+rVV10 gave the saddles' heights over their two ends within 0.008 eV of this program's on average (1.0% of their mean size), and 0.04 eV at worst."], "search": "The learned potential PET-MAD relaxed 56 starts, and then 32 changes to the lowest. The starts brought the free molecule down onto the layer or into a hole in it, or took its poses from the clean face, so a lower form may lie behind a barrier. Another learned potential relaxed the lowest again. DFT relaxed 5 of the proposed structures.", "reaction": "H2(g) → H2*", "its_energy_eV": {"covered": {"rev-vdW-DF2": -0.08, "r²SCAN+rVV10": -0.08, "optB88-vdW": -0.1, "RPBE": 0.02, "range": "0.12 eV, of values near zero (0.02 eV without RPBE)", "signs": "too near zero to tell"}, "clean": {"rev-vdW-DF2": -0.06, "r²SCAN+rVV10": -0.06, "optB88-vdW": -0.08, "RPBE": 0.02}}, "rise_from_the_clean_face_eV": {"rev-vdW-DF2": -0.02, "r²SCAN+rVV10": -0.02, "optB88-vdW": -0.02, "RPBE": 0.0, "range": "0.02 eV, of values near zero (0.00 eV without RPBE)", "signs": "too near zero to tell"}, "in_rev-vdW-DF2": {"bonded": "it lies clear of the slab", "bonded_on_the_clean_face": "no bond to the slab", "bonds_to_the_slab_Å": "none, and the nearest contact is 3.22 Å", "own_bonds_Å": {"H1–H2": 0.75}, "bader_charge_e": -0.01, "bader_charges_e": {"H1": -0.0, "H2": -0.01}, "work_function_eV": {"the_layer_alone": 4.19, "with_it": 4.19}, "wavenumbers_cm-1": "84 122 140 159 164 4248", "to_the_nearest_spectators_Å": ["H1–H(l) 3.41", "H1–C(l) 3.47", "H1–H(l) 3.70"], "structure_Å": "H1 0.00 0.00 2.11; H2 0.22 0.15 2.81; H(l) -1.33 3.07 1.48; C(l) -1.04 -2.90 0.50; H(l) 3.33 -1.49 1.51"}, "run_times": ["a search for a fragment's layers with the learned potential PET-MAD (120 atoms): 2,987 s on 16 vCPUs (AMD EPYC).", "anneals by molecular dynamics, and relaxations with a learned potential, and not DFT (92 atoms): 129 s on one shared H100.", "relaxations with a learned potential, and not DFT, 2 runs (92 to 94 atoms): 1 to 2 s each on one shared H100.", "rev-vdW-DF2 relaxation of a slab in our DFT code, 10 runs (92 to 94 atoms): 29 to 937 s each on 16 vCPUs (AMD EPYC, Intel Xeon).", "rev-vdW-DF2 single point on a slab in our DFT code, with a search for lower electronic states, 3 runs (92 to 94 atoms): 34 to 309 s each on 16 vCPUs (AMD EPYC).", "a search for a fragment's poses with the learned potential PET-MAD (86 atoms): 152 s on 16 vCPUs (AMD EPYC).", "a search for a fragment's poses among spectators with the learned potential PET-MAD (94 atoms): 182 s on 16 vCPUs (AMD EPYC).", "r²SCAN+rVV10 single point on a slab in our DFT code, with a search for lower electronic states, 2 runs (92 to 94 atoms): 111 to 145 s each on 16 vCPUs (AMD EPYC).", "optB88-vdW single point on a slab in our DFT code, with a search for lower electronic states, 2 runs (92 to 94 atoms): 59 to 113 s each on 16 vCPUs (AMD EPYC, Intel Xeon).", "RPBE single point on a slab in our DFT code, with a search for lower electronic states, 2 runs (92 to 94 atoms): 45 to 47 s each on 16 vCPUs (AMD EPYC).", "rev-vdW-DF2 force constants of an adsorbate by finite differences in our DFT code (94 atoms): 305 s on 16 vCPUs (AMD EPYC)."]}